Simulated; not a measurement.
{"formula": "Na2In2SiS6", "space_group": "Cc", "property": "electronic permittivity and Born charges", "method": {"name": "HSE06 perturbation theory, with the ions held, on the structure from r²SCAN", "program": "dft", "known_error": "In our tests of HSE06 on 19 crystals without moments, the electronic permittivity was typically 2% from the measured one, and at worst 35% too low."}, "notes": ["The indices and the reflectance, at normal incidence, hold well below the gap and above the vibrations, and the polarisability is by Clausius and Mossotti's relation. A single permittivity is a mean over directions, and the single index and the reflectance follow from the mean electronic permittivity. The principal indices are listed lowest first, and the birefringence is their spread.", "Tensors have x along a and y in the plane of a and b, and a Born tensor is that of the atom at its site's listed position, with a row for each direction of the field. An element's sites are numbered in the structure's order.", "The structure's stability wasn't tested in HSE06.", "The remaining notes are on the crystal's structure and ground state.", "The gap in r²SCAN is typically 20 to 30% too narrow, by our tests."], "structure": {"cell": {"a": 12.023, "b": 7.901, "c": 12.318, "beta": 108.26}, "sites": [["Na", "4a", 0, 0.0718, 0], ["Na", "4a", 0.2199, 0.2915, 0.6811], ["In", "4a", 0.0433, 0.4116, 0.3175], ["In", "4a", 0.3606, 0.0524, 0.0157], ["Si", "4a", 0.2978, 0.2176, 0.2592], ["S", "4a", 0.0235, 0.279, 0.4901], ["S", "4a", 0.2235, 0.0071, 0.3188], ["S", "4a", 0.2243, 0.2354, 0.079], ["S", "4a", 0.256, 0.4432, 0.3359], ["S", "4a", 0.421, 0.2045, 0.6333], ["S", "4a", 0.4841, 0.2181, 0.3083]], "relaxed_in": "r²SCAN", "starting_structure": "a measured one from the Crystallography Open Database"}, "values": {"electronic_permittivity": 4.06, "refractive_index": 2.01, "principal_refractive_indices": [1.929, 2.012, 2.098], "birefringence": 0.169, "reflectance_below_the_gap": 0.113, "electronic_polarisability_Å3_per_formula_unit": 33.5, "electronic_permittivity_tensor": [[4.17, 0, -0.17], [0, 3.72, 0], [-0.17, 0, 4.28]], "born_charges_e": [{"site": "Na1", "mean": 1.23, "tensor": [[1.19, 0.05, 0.23], [-0.19, 1.35, -0.06], [0.15, 0.13, 1.15]]}, {"site": "Na2", "mean": 1.16, "tensor": [[1.15, -0.16, 0.01], [-0.28, 1.24, -0.05], [0.07, -0.09, 1.09]]}, {"site": "In1", "mean": 2.66, "tensor": [[3.09, -0.34, -0.21], [-0.77, 1.98, -0.14], [-0.05, -0.1, 2.92]]}, {"site": "In2", "mean": 2.61, "tensor": [[2.55, -0.06, -0.21], [0, 2.14, 0.19], [-0.64, -0.26, 3.13]]}, {"site": "Si", "mean": 2.6, "tensor": [[2.58, -0.72, -0.76], [-0.45, 2.36, 0.2], [-0.3, -0.64, 2.87]]}, {"site": "S1", "mean": -1.78, "tensor": [[-1.9, 0.26, 0.38], [0.32, -1.48, 0.18], [0.48, 0.17, -1.95]]}, {"site": "S2", "mean": -1.66, "tensor": [[-1.3, -0.1, 0.1], [-0.13, -1.71, 0.49], [0.15, 0.62, -1.98]]}, {"site": "S3", "mean": -1.66, "tensor": [[-1.43, 0.36, 0.45], [0.33, -1.09, -0.19], [0.35, -0.1, -2.47]]}, {"site": "S4", "mean": -1.77, "tensor": [[-2.3, 0.71, 0.31], [0.74, -1.77, -0.3], [0.11, -0.13, -1.22]]}, {"site": "S5", "mean": -1.7, "tensor": [[-1.35, -0.12, -0.11], [-0.14, -1.51, -0.1], [-0.17, -0.17, -2.24]]}, {"site": "S6", "mean": -1.69, "tensor": [[-2.27, 0.56, -0.19], [0.58, -1.51, 0], [-0.15, -0.02, -1.3]]}]}, "ground_state": {"method": "r²SCAN", "program": "dft", "energy_above_hull_meV_per_atom": 0, "magnetic_order": "none"}, "run_times": {"this_property": ["HSE06 single point (22 atoms, 15 k-points): 72 s on 16 vCPUs (Intel Xeon).", "HSE06 DFPT permittivity and Born charges with their ground state (22 atoms, 15 k-points, further k-points of its own for the field's response): 2.0 min on 32 vCPUs (Intel Xeon).", "Together these used 82 vCPU-minutes."]}}